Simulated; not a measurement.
{"formula": "Ac2Fe2Ge2N", "space_group": "C2/m", "property": "orbital make-up of the electronic states", "method": {"name": "r²SCAN, with Löwdin's projections of the states", "program": "our DFT code", "known_error": "In our tests on 61 crystals, our DFT code and VASP agreed within 0.05 eV on a centre and 1 point on a share nine times in ten, but another choice of orbitals often changes a share by 10 to 60% of itself, and typically moves a centre by 0.1 eV, or by 0.3 for an early metal's d and 0.7 for a metal's p."}, "notes": ["Our DFT code projects the states on free atoms' orbitals, made orthogonal by Löwdin's method, and our own script averages over energy, so counts and shares are approximate.", "A shell's centre is the mean energy of the middle 80% of its filled states, over all its element's atoms, and its marks are the means around their 10% and 90% points. Its count includes its share of the bonds, so a formally empty shell has one too.", "What a shell has below the lowest energy that is counted, as in the 2s bands of N, O and F, is left out, so its count can be short.", "Energies are from the Fermi level, and states are counted down to −12 eV, or −17 for Ge 4s. A shell may have gaps between its marks, so its centre is a mean and needn't be a level. Weight in a distant band can pull a mark far out, and the centre too.", "Densities of states are of both spins, and are converged to about 5%, except beside narrow peaks and in dips. Those at the Fermi level are averaged over about 0.1 eV, so beside a steep edge they take in its tail.", "The rest of the states lies in shells that aren't named, such as most elements' outer s, or in no orbital, as between the atoms. Most metals' empty p shells aren't projected on, so their neighbours' counts and shares take in part of that weight.", "The d shell of Ac is wide enough to take in part of the neighbours' states, so its weight in the filled states and at the Fermi level can be too high.", "The f shell of Ac is empty in the free atom, so its count is mixed in from other states, and its weight in the filled states and at the Fermi level depends much on the projection.", "The values leave out spin–orbit coupling.", "The remaining notes are on the crystal's structure and ground state.", "r²SCAN can give a metal moments that are too large, or that the real one lacks, and can choose the wrong order."], "caution": "The crystal's structure or ground state is in some doubt; see the notes after the results.", "structure": {"cell": {"a": 11.602, "b": 4.122, "c": 7.397, "beta": 125.04}, "sites": [["Ac", "4i", 0.4487, 0, 0.7057], ["Fe", "4i", 0.1828, 0, 0.0723], ["Ge", "4i", 0.1866, 0, 0.7381], ["N", "2a", 0, 0, 0]], "relaxed_in": "r²SCAN", "starting_structure": "a calculated one from the Alexandria database"}, "values": {"filled_shells": {"Ac 6d": {"electrons_per_atom": 2.0, "centre_eV": -2.96, "lower_mark_eV": -7.8, "upper_mark_eV": -0.7}, "Ac 5f": {"electrons_per_atom": 0.4, "centre_eV": -3.05, "lower_mark_eV": -8.1, "upper_mark_eV": -0.6}, "Fe 3d": {"electrons_per_atom": 6.5, "centre_eV": -3.01, "lower_mark_eV": -5.1, "upper_mark_eV": -0.8}, "Ge 4s": {"electrons_per_atom": 1.4, "centre_eV": -8.7, "lower_mark_eV": -9.5, "upper_mark_eV": -5.8}, "Ge 4p": {"electrons_per_atom": 3.0, "centre_eV": -2.44, "lower_mark_eV": -4.3, "upper_mark_eV": -0.8}, "N 2p": {"electrons_per_atom": 4.0, "centre_eV": -4.38, "lower_mark_eV": -5.8, "upper_mark_eV": -2.1}}, "states_at_the_fermi_level_per_eV_per_atom": 0.24, "mean_states_per_eV_per_atom_in_ranges_from_the_fermi_level": {"−1.5 to 0 eV": 0.58, "−0.3 to 0 eV": 0.26, "0 to 0.3 eV": 0.37, "0 to 1.5 eV": 0.68}, "shares_at_the_fermi_level_percent": {"Fe 3d": 35, "Ac 6d": 33, "Ge 4p": 15, "Ac 5f": 6, "N 2p": 3, "Ge 4s": 1, "the rest": 6}, "states_at_the_fermi_level_per_eV_per_atom_of_its_element": {"Ac 6d": 0.27, "Ac 5f": 0.051, "Fe 3d": 0.29, "Ge 4s": 0.011, "Ge 4p": 0.12, "N 2p": 0.052}}, "ground_state": {"method": "r²SCAN", "program": "our DFT code", "energy_above_hull_meV_per_atom": 0, "magnetic_order": "antiferromagnetic"}, "notes_on_the_results": {"notes": ["Within 1.5 eV of the Fermi level the density of states, per eV and atom and averaged over about 0.1 eV, is highest (0.96) at +1.45 eV. Within 1.5 eV of the Fermi level it is lowest (0.22) at −0.05 eV.", "The remaining notes are on the crystal's structure and ground state.", "In its magnetic order, a distortion strains the crystal by up to 0.5% and shifts atoms by up to 0.02 Å, which is averaged out in the structure that is given."]}, "run_times": {"this_property": ["Our DFT code, r²SCAN single point with density of states (14 atoms, 210 k-points, 1,188-point k-mesh for the density of states, spin-polarised): 2.1 min on 16 vCPUs (AMD EPYC)."]}}